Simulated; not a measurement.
{"formula": "Ca3Mg9Zn2", "space_group": "Immm", "property": "optical response and colour of a metal", "method": {"name": "r²SCAN", "program": "dft", "known_error": "In our tests on 21 metals, its reflectance near 633 nm missed the measured one by 4 percentage points in the median, but by 19 to 28 in copper, TiN and AuAl₂, and in an earlier test by 38 in VN."}, "notes": ["The spectrum is that of independent particles, without local fields or spin–orbit coupling. The free electrons' damping isn't calculated, but taken as 0.1 eV. The transitions between bands are smeared by 0.1 eV, and their lifetimes, which would smooth peaks and dips, are left out.", "A reflectance is a flat surface's at normal incidence, and the colour is that of its mirror reflection in daylight. They and ε are means over polarisations. The film is free-standing and has that mean ε, and the sunlight is AM1.5G. The sphere is far smaller than the wavelength, and a value for a range is a mean over photon energy.", "The lowest plasmon is taken as the first energy at which ε₁ rises through zero with an ε₂ under 2, or under 5 if that zero is sharp. The strongest peak of energy loss can lie far higher. Over 8 eV ε₁ often grazes zero, so the plasmon can be many eV wide, and another zero could have counted. Its energy hasn't been tested against measurement."], "values": {"unscreened_plasma_energy_of_free_electrons_eV": 5.15, "least_unscreened_plasma_energy_over_polarisations_eV": 4.49, "polarisation_of_plasmon_and_onset": "along c", "lowest_plasmon_eV": 10.45, "interband_onset_eV": null, "reflectance_percent": {"450 nm": 72, "550 nm": 76, "633 nm": 79, "650 nm": 79}, "permittivity_at_633_nm": {"ε1": -17, "ε2": 10}, "interband_ε2": {"0.5 eV": 108, "0.75 eV": 56, "1 eV": 40, "1.25 eV": 20, "1.5 eV": 15, "2 eV": 9.5, "3 eV": 4.9, "5 eV": 2.1}, "plasmonic_quality_−ε1/ε2_at_633_nm": 1.6, "colour_CIELAB": {"L*": 90, "a*": 1, "b*": 4, "C*": 4}, "sunlight_absorbed_by_an_opaque_piece_percent": 20, "daylight_through_a_10_nm_film_percent": 35, "width_of_hyperbolic_range_eV": 0.0, "absorption_of_a_small_sphere_in_water_um2_per_um3": {"400 to 700 nm": 20, "700 to 1350 nm": 2.7}, "mean_interband_ε2_from_800_to_2500_nm": 42}, "structure": {"cell": {"a": 4.847, "b": 11.513, "c": 12.573}, "sites": [["Ca", "2a", 0, 0, 0], ["Ca", "4i", 0, 0, 0.2999], ["Mg", "2d", 0.5, 0, 0.5], ["Mg", "8l", 0, 0.2803, 0.1304], ["Mg", "8l", 0, 0.3665, 0.3653], ["Zn", "4h", 0, 0.1675, 0.5]], "relaxed_in": "r²SCAN", "starting_structure": "a calculated one from the Alexandria database"}, "ground_state": {"method": "r²SCAN", "program": "dft", "energy_above_hull_meV_per_atom": 83, "magnetic_order": "none"}, "notes_on_the_results": {"notes": ["The free electrons' plasma energy is 5.15 eV (5.2 along a, 4.5 along b and 5.6 along c). The plasmon is given for light polarised along c, where the crystal conducts best. With the transitions between bands, the lowest plasmon lies at 10.45 eV, where that polarisation's ε₁ rises through zero and ε₂, with the free electrons' part, is 0.19.", "For light polarised along c, the ε₂ of the transitions between bands is already over 1 at 0.3 eV, the lowest energy that is looked at, so no onset is given. A clear window, in which it stays under 1 just above the plasmon, is looked for only where the plasmon lies under 5 eV.", "At 633 nm, depending on the polarisation, it reflects 79% along a, 80% along b and 78% along c, a contrast of 2 points.", "The absorption of a small sphere of it in water has no strong, clear peak between 0.5 and 5 eV, but rises to 249 μm² per μm³ by 5 eV. The sphere's plasmon needs ε₁ near −3.5 and a small ε₂."]}, "run_times": {"this_property": ["r²SCAN single point with independent-particle optics (14 atoms, 180 k-points, 90-point k-mesh for the optics, 187 bands, k·p interpolation between the k-points): 2.1 min on 4 vCPUs (AMD EPYC)."]}}